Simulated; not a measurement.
{"formula": "Mg3HgO4", "space_group": "Cmmm", "property": "point defect", "of": {"defect": "Mg on Hg's site"}, "method": {"name": "HSE06 supercell at one k-point, with the atoms held where r²SCAN left them after a search in PBEsol, and corrected for its size", "program": "VASP 6.6.1, with our DFT code for the band gap and the permittivities, and pydefect 0.10.1 for the correction", "known_error": "This sort of defect wasn't checked systematically, but donors' levels deeper than 0.1 eV were 0.3 eV from measured ones on average, and anion vacancies' 0.5 eV."}, "notes": ["Charges from +2 to −2 were calculated, in a supercell of 96 atoms whose images lie 10.8 Å apart. There, at one mean-value k-point, away from Γ, VASP relaxed 17 defect structures with PBEsol, and then, with r²SCAN, the best at each charge that the defect held. A relaxation stops, often at its first step in the second functional, once it is predicted to gain under 4 meV more in the first or 8 meV in the second, and that gain is counted. One that runs out of steps may have up to 50 meV left. The size correction (after Kumagai and Oba) uses a static permittivity of 18 to 22 by axis.", "An electron that might trap itself beside it wasn't sought.", "The remaining notes are on the crystal's structure and ground state.", "The gap in r²SCAN is typically 20 to 30% too narrow, by our tests."], "caution": "Some of these results are doubtful; see the notes after them.", "structure": {"cell": {"a": 6.297, "b": 8.805, "c": 3.1}, "sites": [["Mg", "2a", 0, 0, 0], ["Mg", "4f", 0.25, 0.25, 0.5], ["Hg", "2b", 0.5, 0, 0], ["O", "4h", 0.2184, 0, 0.5], ["O", "4i", 0, 0.2371, 0]], "relaxed_in": "r²SCAN", "starting_structure": "a guess, made by putting other elements into a known structure and scaling its cell"}, "values": {"stable_charges": null, "transition_levels": null}, "ground_state": {"method": "r²SCAN", "program": "our DFT code", "energy_above_hull_meV_per_atom": 171, "magnetic_order": "none"}, "notes_on_the_results": {"notes": ["VASP then ran HSE06 on two of the defect's structures and on the perfect cell, with the atoms held. Those are the states that were stable in r²SCAN or might become so, and the hybrid hasn't tested any other charge. The valence-band top is the perfect cell's highest level, moved by r²SCAN's step from its k-point to the true top, and the gap of 2.1 eV is HSE06's by our DFT code. These values leave out spin–orbit coupling, which narrows the ground state's gap by 0.05 eV.", "Its levels in HSE06 aren't settled, since the study in r²SCAN, with self-interaction taken out, traps a hole on it, and the hybrid binds it less than that study does, and by under 0.6 eV if at all, on a structure from that study.", "Counting from the valence-band top, the study from r²SCAN's energies, in the same gap, has (+1/0) at 0.45 eV. That study's energy at a charge of +1 isn't plain r²SCAN's, whose self-interaction tends to spread a carrier. The trapped hole's energy is taken from its orbital, as calculated in the same structure without that carrier. Not all of that study's levels are settled.", "These further numbers aren't settled. By HSE06's own states, at +1 and 0, (+1/0) lies 0.04 eV above the valence-band top."]}, "run_times": {"this_property": ["Our DFT code, r²SCAN single point (8 atoms, 120 k-points): 4 s on 4 vCPUs (AMD EPYC).", "Our DFT code, HSE06 single point with band energies (8 atoms, 225 k-points, bands at 4 k-points): 50 s on 16 vCPUs (AMD EPYC).", "Our DFT code, r²SCAN single point with band energies (8 atoms, 250 k-points, bands at 4 k-points): 4 s on 4 vCPUs (AMD EPYC).", "Our DFT code, r²SCAN DFPT Γ-point phonons, permittivity and Born charges with their ground state (8 atoms, 180 k-points, further k-points of its own for the field's response): 21 s on 16 vCPUs (AMD EPYC).", "pydefect, finite-size charge corrections, 19 runs: 2 to 4 s each on 4 vCPUs (AMD EPYC), summing to 45 s.", "Its runs, timed or not, include those on the perfect crystal, and the semilocal search for the defect's structures."]}}